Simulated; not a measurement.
{"series": "The ions of ZrClX3, in the gas", "what_changes": "the ligand X", "about": "These values are gathered from the members' own records, and the series may have further members that aren't given here. A pair of members is compared in the methods that have both. The methods disagree on it if two put it in opposite orders, each by more than any stated margin, and it's otherwise too close to tell if one is within that margin. Signs are counted likewise. A percentage is null where the mean size is within the margin. Agreement between methods doesn't show that they're right.", "quantities": [{"quantity": "the vertical ionisation energy, in eV", "methods_and_checks": ["Single points in PySCF, in a triple-zeta basis with diffuse functions (quadruple zeta for CCSD(T)), on ωB97X-D3(BJ) structures, with a shared spin–orbit shift and, unless the value is vertical, zero-point energy. A member may never have been made. The check that follows covers only the members that are marked as within it. On 24 measured vertical ionisation energies of transition metals' compounds (d⁰ and d¹⁰ halides and oxides, metallocenes and two carbonyls), ωB97M-V is off by a mean of 0.22 eV (2.3%), which passes the limit of 5% that was set beforehand, as do its trends."], "members": [{"member": "ZrH3Cl (X = H)", "ωB97M-V": 11.12, "PBE0-D3(BJ)": 10.8, "r²SCAN-D4": 10.62, "B2GP-PLYP-D3(BJ)": 11.06, "CCSD(T)": 11.07}, {"member": "ZrF3Cl (X = F)", "note": "It's within the check.", "ωB97M-V": 12.55, "PBE0-D3(BJ)": 12.47, "r²SCAN-D4": 12.36, "B2GP-PLYP-D3(BJ)": 12.51, "CCSD(T)": 12.57}, {"member": "ZrClBr3 (X = Br)", "note": "It's within the check.", "ωB97M-V": 10.91, "PBE0-D3(BJ)": 10.49, "r²SCAN-D4": 10.31, "B2GP-PLYP-D3(BJ)": 10.73, "CCSD(T)": 10.9}, {"member": "ZrCl(NH2)3 (X = NH2, amido)", "ωB97M-V": 9.64, "PBE0-D3(BJ)": 9.14, "r²SCAN-D4": 8.85, "B2GP-PLYP-D3(BJ)": 9.59, "CCSD(T)": 9.67}, {"member": "ZrCl(OH)3 (X = OH, hydroxo)", "ωB97M-V": 11.08, "PBE0-D3(BJ)": 10.72, "r²SCAN-D4": 10.36, "B2GP-PLYP-D3(BJ)": 11.04, "CCSD(T)": 11.11}, {"member": "ZrCl(OMe)3 (X = OMe, methoxo)", "ωB97M-V": 10.21, "PBE0-D3(BJ)": 9.62, "r²SCAN-D4": 9.18, "B2GP-PLYP-D3(BJ)": 9.97}], "agreement": {"margin": 0.05, "all methods": {"on_each_member's_sign": {"agree": 6, "disagree": 0}, "on_each_pair's_order": {"agree": 13, "disagree": 0, "too_close_to_tell": 2}}, "PBE0-D3(BJ) against ωB97M-V": {"on_each_member's_sign": {"agree": 6, "disagree": 0}, "on_each_pair's_order": {"agree": 14, "disagree": 0, "too_close_to_tell": 1}, "mean_difference": -0.378, "mean_absolute_difference_as_percent_of_the_mean_size": 3.5, "mean_absolute_difference_in_changes_between_members_as_percent_of_their_mean_size": 18.1}, "r²SCAN-D4 against ωB97M-V": {"on_each_member's_sign": {"agree": 6, "disagree": 0}, "on_each_pair's_order": {"agree": 13, "disagree": 0, "too_close_to_tell": 2}, "mean_difference": -0.638, "mean_absolute_difference_as_percent_of_the_mean_size": 5.8, "mean_absolute_difference_in_changes_between_members_as_percent_of_their_mean_size": 29.7}, "B2GP-PLYP-D3(BJ) against ωB97M-V": {"on_each_member's_sign": {"agree": 6, "disagree": 0}, "on_each_pair's_order": {"agree": 14, "disagree": 0, "too_close_to_tell": 1}, "mean_difference": -0.102, "mean_absolute_difference_as_percent_of_the_mean_size": 0.9, "mean_absolute_difference_in_changes_between_members_as_percent_of_their_mean_size": 8.2}, "CCSD(T) against ωB97M-V": {"on_each_member's_sign": {"agree": 5, "disagree": 0}, "on_each_pair's_order": {"agree": 9, "disagree": 0, "too_close_to_tell": 1}, "mean_difference": 0.004, "mean_absolute_difference_as_percent_of_the_mean_size": 0.3, "mean_absolute_difference_in_changes_between_members_as_percent_of_their_mean_size": 3.3}}}, {"quantity": "the adiabatic ionisation energy, in eV", "methods_and_checks": ["Single points in PySCF, in a triple-zeta basis with diffuse functions (quadruple zeta for CCSD(T)), on ωB97X-D3(BJ) structures, with a shared spin–orbit shift and, unless the value is vertical, zero-point energy. A member may never have been made. Each ion has the lowest form that any start reached. Other isomers weren't searched for, and may lie lower. The check that follows covers only the members that are marked as within it. On 23 measured adiabatic ionisation energies of transition metals' compounds (small oxides, carbonyls, Cp compounds and three monofluorides), ωB97M-V is off by a mean of 0.22 eV (2.9%), which passes the limit of 5% that was set beforehand, as do its trends."], "members": [{"member": "ZrH3Cl (X = H)", "note": "ZrH3Cl⁺ has 1 new H–H contact at a bonding distance (0.78 Å). So this value isn't comparable with an intact ion's.", "ωB97M-V": 8.29, "PBE0-D3(BJ)": 8.19, "r²SCAN-D4": 8.2, "B2GP-PLYP-D3(BJ)": 8.27, "CCSD(T)": 8.35}, {"member": "ZrF3Cl (X = F)", "ωB97M-V": 11.86, "PBE0-D3(BJ)": 11.84, "r²SCAN-D4": 11.85, "B2GP-PLYP-D3(BJ)": 11.85, "CCSD(T)": 11.89}, {"member": "ZrClBr3 (X = Br)", "ωB97M-V": 10.41, "PBE0-D3(BJ)": 10.26, "r²SCAN-D4": 10.26, "B2GP-PLYP-D3(BJ)": 10.41, "CCSD(T)": 10.5}, {"member": "ZrCl(NH2)3 (X = NH2, amido)", "ωB97M-V": 8.68, "PBE0-D3(BJ)": 8.47, "r²SCAN-D4": 8.35, "B2GP-PLYP-D3(BJ)": 8.62, "CCSD(T)": 8.7}, {"member": "ZrCl(OH)3 (X = OH, hydroxo)", "note": "ZrCl(OH)3⁺ keeps 1 imaginary mode, of up to 138i cm⁻¹, which pushing the atoms that way didn't remove.", "ωB97M-V": 10.45, "PBE0-D3(BJ)": 10.27, "r²SCAN-D4": 10.18, "B2GP-PLYP-D3(BJ)": 10.48, "CCSD(T)": 10.59}, {"member": "ZrCl(OMe)3 (X = OMe, methoxo)", "ωB97M-V": 9.46, "PBE0-D3(BJ)": 9.29, "r²SCAN-D4": 9.14, "B2GP-PLYP-D3(BJ)": 9.52}], "agreement": {"margin": 0.05, "all methods": {"on_each_member's_sign": {"agree": 6, "disagree": 0}, "on_each_pair's_order": {"agree": 14, "disagree": 1}}, "PBE0-D3(BJ) against ωB97M-V": {"on_each_member's_sign": {"agree": 6, "disagree": 0}, "on_each_pair's_order": {"agree": 14, "disagree": 0, "too_close_to_tell": 1}, "mean_difference": -0.138, "mean_absolute_difference_as_percent_of_the_mean_size": 1.4, "mean_absolute_difference_in_changes_between_members_as_percent_of_their_mean_size": 5.0}, "r²SCAN-D4 against ωB97M-V": {"on_each_member's_sign": {"agree": 6, "disagree": 0}, "on_each_pair's_order": {"agree": 14, "disagree": 0, "too_close_to_tell": 1}, "mean_difference": -0.195, "mean_absolute_difference_as_percent_of_the_mean_size": 2.0, "mean_absolute_difference_in_changes_between_members_as_percent_of_their_mean_size": 10.0}, "B2GP-PLYP-D3(BJ) against ωB97M-V": {"on_each_member's_sign": {"agree": 6, "disagree": 0}, "on_each_pair's_order": {"agree": 14, "disagree": 0, "too_close_to_tell": 1}, "mean_difference": 0.0, "mean_absolute_difference_as_percent_of_the_mean_size": 0.3, "mean_absolute_difference_in_changes_between_members_as_percent_of_their_mean_size": 3.2}, "CCSD(T) against ωB97M-V": {"on_each_member's_sign": {"agree": 5, "disagree": 0}, "on_each_pair's_order": {"agree": 9, "disagree": 0, "too_close_to_tell": 1}, "mean_difference": 0.068, "mean_absolute_difference_as_percent_of_the_mean_size": 0.7, "mean_absolute_difference_in_changes_between_members_as_percent_of_their_mean_size": 3.4}}}, {"quantity": "the adiabatic electron affinity, in eV", "methods_and_checks": ["Single points in PySCF, in a triple-zeta basis with diffuse functions (quadruple zeta for CCSD(T)), on ωB97X-D3(BJ) structures, with a shared spin–orbit shift and, unless the value is vertical, zero-point energy. A member may never have been made. Each ion has the lowest form that any start reached. Other isomers weren't searched for, and may lie lower. The check that follows covers only the members that are marked as within it. On 36 measured adiabatic electron affinities of transition metals' compounds (mostly oxides and carbonyls, with only two halides), ωB97M-V is off by a mean of 0.20 eV (9.8%), which passes the limit of 12% that was set beforehand, as do its trends."], "members": [{"member": "ZrH3Cl (X = H)", "ωB97M-V": 1.2, "PBE0-D3(BJ)": 1.16, "r²SCAN-D4": 1.16, "B2GP-PLYP-D3(BJ)": 1.09, "CCSD(T)": 1.15}, {"member": "ZrF3Cl (X = F)", "ωB97M-V": 0.87, "PBE0-D3(BJ)": 0.85, "r²SCAN-D4": 0.85, "B2GP-PLYP-D3(BJ)": 0.84, "CCSD(T)": 0.85}, {"member": "ZrClBr3 (X = Br)", "ωB97M-V": 1.88, "PBE0-D3(BJ)": 1.73, "r²SCAN-D4": 1.65, "B2GP-PLYP-D3(BJ)": 1.64, "CCSD(T)": 1.73}, {"member": "ZrCl(NH2)3 (X = NH2, amido)", "note": "In ωB97M-V the anion lies above the neutral and a free electron, so it's at best metastable.", "ωB97M-V": -0.09, "PBE0-D3(BJ)": -0.16, "r²SCAN-D4": -0.11, "B2GP-PLYP-D3(BJ)": -0.15, "CCSD(T)": -0.06}, {"member": "ZrCl(OH)3 (X = OH, hydroxo)", "note": "In ωB97M-V the anion lies above the neutral and a free electron, so it's at best metastable.", "ωB97M-V": -0.03, "PBE0-D3(BJ)": -0.01, "r²SCAN-D4": 0.07, "B2GP-PLYP-D3(BJ)": -0.07, "CCSD(T)": -0.02}, {"member": "ZrCl(OMe)3 (X = OMe, methoxo)", "note": "In ωB97M-V the anion lies above the neutral and a free electron, so it's at best metastable.", "ωB97M-V": -0.02, "PBE0-D3(BJ)": -0.02, "r²SCAN-D4": 0.07, "B2GP-PLYP-D3(BJ)": -0.13}], "agreement": {"margin": 0.05, "all methods": {"on_each_member's_sign": {"agree": 4, "disagree": 2}, "on_each_pair's_order": {"agree": 12, "disagree": 0, "too_close_to_tell": 3}}, "PBE0-D3(BJ) against ωB97M-V": {"on_each_member's_sign": {"agree": 4, "disagree": 0, "too_close_to_tell": 2}, "on_each_pair's_order": {"agree": 14, "disagree": 0, "too_close_to_tell": 1}, "mean_difference": -0.0433, "mean_absolute_difference_as_percent_of_the_mean_size": 7.3, "mean_absolute_difference_in_changes_between_members_as_percent_of_their_mean_size": 7.5}, "r²SCAN-D4 against ωB97M-V": {"on_each_member's_sign": {"agree": 4, "disagree": 0, "too_close_to_tell": 2}, "on_each_pair's_order": {"agree": 14, "disagree": 0, "too_close_to_tell": 1}, "mean_difference": -0.02, "mean_absolute_difference_as_percent_of_the_mean_size": 12.2, "mean_absolute_difference_in_changes_between_members_as_percent_of_their_mean_size": 14.1}, "B2GP-PLYP-D3(BJ) against ωB97M-V": {"on_each_member's_sign": {"agree": 4, "disagree": 0, "too_close_to_tell": 2}, "on_each_pair's_order": {"agree": 13, "disagree": 0, "too_close_to_tell": 2}, "mean_difference": -0.0983, "mean_absolute_difference_as_percent_of_the_mean_size": 14.4, "mean_absolute_difference_in_changes_between_members_as_percent_of_their_mean_size": 9.1}, "CCSD(T) against ωB97M-V": {"on_each_member's_sign": {"agree": 4, "disagree": 0, "too_close_to_tell": 1}, "on_each_pair's_order": {"agree": 9, "disagree": 0, "too_close_to_tell": 1}, "mean_difference": -0.036, "mean_absolute_difference_as_percent_of_the_mean_size": 6.4, "mean_absolute_difference_in_changes_between_members_as_percent_of_their_mean_size": 8.1}}}, {"quantity": "the peak of the total cross section for ionisation by electrons, in Å²", "methods_and_checks": ["The binary-encounter-Bethe (BEB) model, on PySCF's Hartree–Fock orbitals with its threshold moved to DFT's ionisation energy, or on G₀W₀'s levels from ωB97X-D3(BJ). Both have core potentials beyond Ne. On 1 measured peak cross section of a transition metal's compound, BEB on Hartree–Fock's levels is off by 0.30 Å² (2.0%), but that is too few to judge."], "members": [{"member": "ZrH3Cl (X = H)", "BEB on Hartree–Fock's levels": 9.0, "BEB on G₀W₀'s levels": 9.64}, {"member": "ZrF3Cl (X = F)", "BEB on Hartree–Fock's levels": 8.82, "BEB on G₀W₀'s levels": 10.3}, {"member": "ZrClBr3 (X = Br)", "BEB on Hartree–Fock's levels": 17.6, "BEB on G₀W₀'s levels": 20.0}, {"member": "ZrCl(NH2)3 (X = NH2, amido)", "BEB on Hartree–Fock's levels": 14.9, "BEB on G₀W₀'s levels": 17.1}, {"member": "ZrCl(OH)3 (X = OH, hydroxo)", "BEB on Hartree–Fock's levels": 12.2, "BEB on G₀W₀'s levels": 14.1}, {"member": "ZrCl(OMe)3 (X = OMe, methoxo)", "BEB on Hartree–Fock's levels": 19.4, "BEB on G₀W₀'s levels": 22.5}], "agreement": {"BEB on G₀W₀'s levels against BEB on Hartree–Fock's levels": {"on_each_member's_sign": {"agree": 6, "disagree": 0}, "on_each_pair's_order": {"agree": 14, "disagree": 1}, "mean_difference": 1.95, "mean_absolute_difference_as_percent_of_the_mean_size": 14.3, "mean_absolute_difference_in_changes_between_members_as_percent_of_their_mean_size": 18.9}}}, {"quantity": "the mean static electronic polarisability, in Å³", "methods_and_checks": ["ωB97M-V without its VV10 term, in PySCF, with all electrons in x2c-TZVPPall and diffuse functions. The polarisability is the electronic part alone, from the dipole in small static fields. The check that follows covers only the members that are marked as within it. On 16 measured polarisabilities (of hydrides, halides, three metallocenes and OsO4), ωB97M-V is off by a mean of 0.31 Å³ (3.6%), which passes the limit of 6% that was set beforehand, as do its trends."], "members": [{"member": "ZrH3Cl (X = H)", "ωB97M-V": 9.29}, {"member": "ZrF3Cl (X = F)", "ωB97M-V": 7.44}, {"member": "ZrClBr3 (X = Br)", "ωB97M-V": 17.8}, {"member": "ZrCl(NH2)3 (X = NH2, amido)", "ωB97M-V": 12.7}, {"member": "ZrCl(OH)3 (X = OH, hydroxo)", "ωB97M-V": 9.87}, {"member": "ZrCl(OMe)3 (X = OMe, methoxo)", "ωB97M-V": 16.4}]}]}